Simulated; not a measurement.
{"step": "WBr5* + Zn* → WBr4* + ZnBr*", "face": "W(110)", "about": "Part of a network of reactions for the thermal atomic layer deposition of W on itself. The slab was cut from the crystal at rev-vdW-DF2's lattice (a = 3.172 Å), and is 6.7 Å thick, with its lowest 50% of atoms held. In rev-vdW-DF2's tests of this slab with Cl, CO and an adatom, a finer k-mesh than the energies' moved an energy of adsorption by up to 0.04 eV (2.1%), a wider cell (where the site was the same) by 0.010 eV (0.5%), and more held layers by 0.02 eV (0.8%), where the percentages are of those energies' mean size.", "method": "Plane-wave PAW DFT in our DFT code. rev-vdW-DF2 made the structures and vibrations, from starts that learned potentials proposed, and r²SCAN+rVV10, optB88-vdW and RPBE are single points on those structures. optB88-vdW is close kin to rev-vdW-DF2, so their agreement shows little, and RPBE has no dispersion, so it binds large fragments too weakly. A star marks what is adsorbed. Each fragment is alone in its cell on a clean face, where a film that grows is crowded and rough. Energies are electronic, with no zero-point energy unless they say so. The slab is W64, with its lowest 32 atoms held, in a cell of 1.14 nm² by 25 Å, with a dipole correction. Its k-mesh is 3×3 for structures and 3×3 for energies, which are extrapolated from a Gaussian smearing of 0.2 eV. Each energy had a search for lower electronic states. rev-vdW-DF2's also tested for a magnet, and the other methods have spin only where it found one. Wavenumbers are with the slab held still, so by the reduced mass the stretch of a bond to one of its atoms is too low, by up to about half where that atom is much the lighter. Reactants and products are each at their lowest found, and apart, from runs that aren't among those timed here. For a metal complex that any cycle doses, a whole silane, H2, O2, O3 and N2O, that is only among the forms in which it lands from the gas. Atoms count as bonded within 1.22 times the sum of their covalent radii plus 0.1 Å, and hollows of different stacking aren't told apart.", "search": "The learned potential PET-MAD began 36 scans and 80 guesses with the bonds half made, and refined the lowest. Another learned potential climbed from 32 copies of the lowest tops. DFT tried 2 of the lowest paths, and a lower one may exist. Moves between sites and conformers are taken to be faster than the step. One calculator jumped between all these structures, which is the likely cause of any warning on its trajectory's energy.", "known_errors": ["Against 15 barriers of small molecules on Ru, Rh, Ir and NiAl, derived from measurements (three are those of functionals that match molecular beams, one of them RPBE), the mean absolute error was 0.41 eV (46% of the mean size) in rev-vdW-DF2, 0.50 (55%) in r²SCAN+rVV10, 0.35 (39%) in optB88-vdW and 0.16 (18%) in RPBE. On average rev-vdW-DF2 put the 7 from the gas 0.56 eV (77%) too low, the 5 splittings on the surface 0.29 eV (31%) too low and the 3 recombinations 0.28 eV (22%) too high. In rev-vdW-DF2, 29 differences between them of over 0.2 eV (0.87 on average) were 58% off, and 86% had the right sign. So rev-vdW-DF2 missed our pass mark (0.2 eV and 25%, with differences under 50% off and 85% right in sign). RPBE met it. Trends between faces are barely tested. No measured case had a halogen, a precursor or a large ligand, or was on Mo or a silicide.", "In all 26 whole reactions that were checked against tabulated enthalpies (of metal halides, carbonyls and RuO₄), all four methods put the way from the gaseous precursor to the film too far uphill, by a mean 1.6 to 1.9 eV a molecule (47% to 57% of the mean size). Their spread doesn't show this error, and how it's shared among the steps is unknown.", "A random 162 steps were searched again on PET-MAD alone, about three times as hard and from another seed. In rev-vdW-DF2 its top was over 0.1 eV lower (about 14% of a typical barrier) in 24, and that much higher in 11. Only 10 of the lower ones were converged saddles that lead to the products, and those were at most 0.5 eV lower.", "As a test of the program alone, VASP made r²SCAN+rVV10 single points on the same structures for 1099 steps of smaller fragments without spin. Its barriers differed from our DFT code's by a mean 0.004 eV (0.6% of their mean size), and by at most 0.03."], "outcome": "On the lowest proposed path DFT couldn't converge this step's saddle, so the barrier is only an estimate, which may be too high or too low. The top is no stationary point: DFT relaxed it with its reacting coordinates held where PET-MAD's path was highest, and with springs on any other bond within the adsorbate that was about to part. ", "reaction_energy_eV": {"rev-vdW-DF2": -0.6, "r²SCAN+rVV10": -0.65, "optB88-vdW": -0.64, "RPBE": -0.57, "range": "0.08 eV, 13% of their mean size (0.05 eV without RPBE)", "signs": "agree"}, "in_rev-vdW-DF2": {"apart": {"WBr5*": "W to 4 W; Br to 3 W (×2); Br to 2 W; Br to 1 W", "Zn*": "Zn to 4 W", "WBr4*": "W to 4 W; Br to 1 W (×2); Br to 3 W (×2)", "ZnBr*": "Zn to 3 W; Br to 1 W"}, "at_the_top": {"bonds_to_the_slab_Å": {"W1–W(s)": [2.57, 2.61, 3.15], "Br2–W(s)": [2.61], "Br3–W(s)": [2.74, 2.79], "Br4–W(s)": [2.65], "Br5–W(s)": [2.7, 2.86, 2.87], "Zn7–W(s)": [2.65, 2.76, 2.79]}, "own_bonds_Å": {"W1–Br2": 2.54, "W1–Br3": 2.69, "W1–Br4": 3.11, "W1–Br5": 2.74, "W1–Br6": 2.57, "Br4–Zn7": 2.55}, "bader_charge_e": -1.33, "bader_charges_e": {"W1": 0.87, "Br2": -0.43, "Br3": -0.45, "Br4": -0.46, "Br5": -0.46, "Br6": -0.52, "Zn7": 0.13}, "work_function_eV": {"clean": 5.02, "with_it": 5.2}, "d_band_centre_of_the_bonded_atoms_when_clean_eV": 0.0, "largest_move_of_a_slab_atom_Å": 0.11, "wavenumbers_cm-1": "63i 21 36 39 48 59 68 77 80 94 100 105 121 129 147 148 148 162 183 192 203", "structure_Å": "W1 0.00 0.00 2.21; Br2 -2.19 -1.20 2.71; Br3 1.28 -2.36 2.44; Br4 2.82 1.21 2.72; Br5 -1.43 2.33 2.28; Br6 0.28 0.23 4.76; Zn7 4.88 -0.18 2.13; W(s) 0.70 -1.19 0.04; W(s) -0.17 1.46 0.05; W(s) -2.05 -1.15 0.11; W(s) 1.63 -3.76 0.05; W(s) 2.53 1.48 0.09; W(s) -1.15 4.09 0.03; W(s) -2.98 1.51 0.01; W(s) 3.45 -1.18 -0.05; W(s) 6.20 -1.15 0.04; W(s) 5.30 1.51 -0.02"}}, "run_times": ["a search for a fragment's poses with the learned potential PET-MAD (70 atoms): 844 s on 16 vCPUs (Intel Xeon).", "a search for a step's saddles with the learned potential PET-MAD (71 atoms): 1,786 s on 16 vCPUs (AMD EPYC).", "rev-vdW-DF2 search for a saddle and its ends in our DFT code, with the learned potential PET-MAD choosing the steps (71 atoms): 5,390 s on 16 vCPUs (Intel Xeon).", "rev-vdW-DF2 relaxation of a slab in our DFT code (64 atoms): 78 s on 16 vCPUs (Intel Xeon).", "rev-vdW-DF2 single point on a slab in our DFT code, with a search for lower electronic states, 3 runs (64 to 71 atoms): 122 to 332 s each on 16 vCPUs (AMD EPYC, Intel Xeon).", "r²SCAN+rVV10 single point on a slab in our DFT code, with a search for lower electronic states, 2 runs (64 to 71 atoms): 151 to 272 s each on 16 vCPUs (AMD EPYC, Intel Xeon).", "optB88-vdW single point on a slab in our DFT code, with a search for lower electronic states, 2 runs (64 to 71 atoms): 45 to 51 s each on 16 vCPUs (AMD EPYC).", "RPBE single point on a slab in our DFT code, with a search for lower electronic states, 2 runs (64 to 71 atoms): 29 to 41 s each on 16 vCPUs (AMD EPYC).", "searches for saddles and their ends with a learned potential, and not DFT (71 atoms): 26 s on one shared H100.", "rev-vdW-DF2 force constants of an adsorbate by finite differences in our DFT code, 2 runs (71 atoms): 432 to 1,431 s each on 16 vCPUs (AMD EPYC, Intel Xeon)."]}